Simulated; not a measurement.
{"formula": "Li2MgPdF6", "space_group": "P1", "property": "orbital make-up of the electronic states", "method": {"name": "r²SCAN, with Löwdin's projections of the states", "program": "our DFT code", "known_error": "In our tests on 61 crystals, our DFT code and VASP agreed within 0.05 eV on a centre and 1 point on a share nine times in ten, but another choice of orbitals often changes a share by 10 to 60% of itself, and typically moves a centre by 0.1 eV, or by 0.3 for an early metal's d and 0.7 for a metal's p."}, "notes": ["Our DFT code projects the states on free atoms' orbitals, made orthogonal by Löwdin's method, and our own script averages over energy, so counts and shares are approximate.", "A shell's centre is the mean energy of the middle 80% of its filled states, over all its element's atoms, and its marks are the means around their 10% and 90% points. Its count includes its share of the bonds, so a formally empty shell has one too.", "What a shell has below the lowest energy that is counted, as in the 2s bands of N, O and F, is left out, so its count can be short.", "Energies are from the valence-band top, and states are counted down to −12 eV. A shell may have gaps between its marks, so its centre is a mean and needn't be a level. Weight in a distant band can pull a mark far out, and the centre too.", "The shares of the highest filled and the lowest empty state are means over any states that are degenerate with them. Those within 0.3 eV can differ, since a flatter band nearby can outweigh that state.", "The rest of the states lies in shells that aren't named, such as most elements' outer s, or in no orbital, as between the atoms. Most metals' empty p shells aren't projected on, so their neighbours' counts and shares take in part of that weight.", "The remaining notes are on the crystal's structure and ground state.", "In our tests on compounds of Rh, Ir, Pd, Pt or Au with oxygen or a halogen, the gap in r²SCAN was typically 30 to 50% narrower than HSE06's, which may itself be too wide."], "structure": {"cell": {"a": 4.878, "b": 5.212, "c": 5.438, "alpha": 111.41, "beta": 116.41, "gamma": 90.06}, "sites": [["Li", "1a", 0, 0, 0], ["Li", "1a", 0.4566, 0.5052, 0.011], ["Mg", "1a", 0.25, 0.8752, 0.5384], ["Pd", "1a", 0.7501, 0.3693, 0.5451], ["F", "1a", 0.2185, 0.7296, 0.1432], ["F", "1a", 0.2802, 0.1325, 0.9166], ["F", "1a", 0.5158, 0.6267, 0.722], ["F", "1a", 0.6654, 0.1197, 0.7129], ["F", "1a", 0.8437, 0.6271, 0.3881], ["F", "1a", 0.9796, 0.124, 0.3651]], "relaxed_in": "r²SCAN", "starting_structure": "a calculated one from the Alexandria database"}, "values": {"filled_shells": {"Pd 4d": {"electrons_per_atom": 8.4, "centre_eV": -1.38, "lower_mark_eV": -5.8, "upper_mark_eV": -0.1}, "F 2p": {"electrons_per_atom": 5.7, "centre_eV": -4.12, "lower_mark_eV": -5.9, "upper_mark_eV": -2.5}}, "shares_within_0.3_eV_of_the_valence_band_top_percent": {"Pd 4d": 78, "F 2p": 15, "the rest": 7}, "shares_within_0.3_eV_of_the_conduction_band_bottom_percent": {"Pd 4d": 64, "F 2p": 31, "the rest": 5}, "shares_of_the_highest_filled_state_percent": {"Pd 4d": 77, "F 2p": 17, "the rest": 6}, "shares_of_the_lowest_empty_state_percent": {"Pd 4d": 65, "F 2p": 29, "the rest": 6}}, "ground_state": {"method": "r²SCAN", "program": "our DFT code", "energy_above_hull_meV_per_atom": 71, "magnetic_order": "none"}, "run_times": {"this_property": ["Our DFT code, r²SCAN single point with density of states (10 atoms, 6×6×6 k-mesh, 2,028-point k-mesh for the density of states): 67 s on 16 vCPUs (Intel Xeon)."]}}